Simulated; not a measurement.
{"formula": "Tl2Sr3Br8", "space_group": "C2/m", "property": "refractive index and optical absorption", "method": {"name": "r²SCAN with spin–orbit coupling, by independent particles, with the shift that would give HSE06's gap without the coupling, and without excitons, local fields or phonons", "program": "dft", "known_error": "In our tests it missed 15 measured gaps of compounds of Tl, Pb or Bi by 0.4 eV on average, mostly too low, and eight refractive indices were 4% too high."}, "notes": ["Each transition is smeared by 0.1 eV, which limits how well an onset is placed.", "In our tests on five halides of Tl or Pb, HSE06's gap with the coupling was 0.4 to 1.0 eV narrower than the measured one.", "The remaining notes are on the crystal's structure and ground state.", "Without spin–orbit coupling, the gap in r²SCAN+rVV10 of a halide of Tl or Pb is typically about 10% too narrow.", "With spin–orbit coupling a gap in r²SCAN+rVV10 is usually too narrow, so it needn't be nearer the real one than the gap without."], "values": {"refractive_index_at_long_wavelengths": 1.79, "electronic_permittivity": 3.21, "refractive_index_at_589_nm": 1.84, "refractive_index_at_589_nm_by_polarisation": {"perpendicular to the ab plane": 1.83, "along b": 1.84, "along a": 1.85}, "birefringence_at_long_wavelengths": 0.018, "birefringence_at_589_nm": 0.022, "abbe_number": 23, "onset_of_direct_absorption_at_1_per_μm_eV": 4.63, "onset_above_band_gap_eV": 0.15, "onset_of_direct_absorption_at_10_per_μm_eV": 4.8, "direct_absorption_at_589_nm_per_μm": 0, "efficiency_of_an_ideal_solar_cell_0.5_μm_thick_by_direct_absorption_percent": 0.0}, "structure": {"cell": {"a": 15.913, "b": 8.983, "c": 7.696, "beta": 109.54}, "sites": [["Tl", "4i", 0.2702, 0, 0.8416], ["Sr", "2a", 0, 0, 0], ["Sr", "4h", 0, 0.2595, 0.5], ["Br", "4i", 0.1078, 0, 0.4121], ["Br", "4i", 0.3805, 0, 0.5537], ["Br", "8j", 0.114, 0.2316, 0.9024]], "relaxed_in": "r²SCAN+rVV10", "starting_structure": "a calculated one from the Alexandria database"}, "ground_state": {"method": "r²SCAN+rVV10", "program": "dft", "energy_above_hull_meV_per_atom": 83, "magnetic_order": "none"}, "notes_on_the_results": {"notes": ["Every transition is moved up by 0.42 eV, which without the coupling would make the least direct gap 5.03 eV, as in HSE06. The coupling narrows r²SCAN's least direct gap by 0.40 eV, to 4.21 eV, which the shift makes 4.63 eV. It narrows r²SCAN's band gap by 0.38 eV, and the same change turns the 4.86 eV in HSE06 into 4.48 eV.", "The polarisations' onsets lie close together: their spread, from where one reaches 1 per μm to where all do, is 0.01 eV.", "Up to 12 eV, the mean ε₂, smoothed by 0.1 eV, has peaks of 2.8 at 5.0 eV, 4.2 at 7.0 eV and 3.8 at 9.8 eV.", "Without the coupling, by the same functional and shift, absorption would reach 1 per μm at 5.08 eV, which is 0.22 eV above its band gap of 4.86 eV; the spread between polarisations would be 0.22 eV; the index at 589 nm would be 1.82; the Abbe number would be 25.6; a film's efficiency would be 0.0%."]}, "run_times": {"this_property": ["r²SCAN single point (13 atoms, 24 k-points): 12 s on 4 vCPUs (Intel Xeon).", "r²SCAN single point (13 atoms, 84 k-points): 6 s on 16 vCPUs (Intel Xeon).", "r²SCAN single point with band energies, 2 runs (13 atoms, 24 k-points): 9 s (bands at 34 k-points) and 14 s (bands at 65 k-points) on 16 vCPUs (Intel Xeon).", "r²SCAN single point with band energies (13 atoms, 24 k-points, bands at 15 k-points): 17 s on 4 vCPUs (Intel Xeon).", "HSE06 single point with band energies (13 atoms, 12 k-points, bands at 7 k-points): 36 s on 16 vCPUs (Intel Xeon).", "r²SCAN+SOC single point with band energies (13 atoms, 24 k-points, with a search for the band edges over many further k-points): 19 s on 16 vCPUs (Intel Xeon).", "r²SCAN+SOC single point with independent-particle optics (13 atoms, 60 k-points, 480-point k-mesh for the optics, 316 bands): 9.1 min on 16 vCPUs (Intel Xeon).", "r²SCAN single point with independent-particle optics (13 atoms, 60 k-points, 480-point k-mesh for the optics, 158 bands): 47 s on 16 vCPUs (Intel Xeon).", "r²SCAN single point with independent-particle optics (13 atoms, 48 k-points, 24-point k-mesh for the optics, 158 bands, k·p interpolation between the k-points): 2.2 min on 4 vCPUs (Intel Xeon).", "Together these used 3.2 vCPU-hours."]}}